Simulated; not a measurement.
{"formula": "Lu2TiO5", "space_group": "Pnma", "property": "orbital make-up of the electronic states", "method": {"name": "r²SCAN, with Löwdin's projections of the states", "program": "our DFT code", "known_error": "In our tests on 61 crystals, our DFT code and VASP agreed within 0.05 eV on a centre and 1 point on a share nine times in ten, but another choice of orbitals often changes a share by 10 to 60% of itself, and typically moves a centre by 0.1 eV, or by 0.3 for an early metal's d and 0.7 for a metal's p."}, "notes": ["Our DFT code projects the states on free atoms' orbitals, made orthogonal by Löwdin's method, and our own script averages over energy, so counts and shares are approximate.", "A shell's centre is the mean energy of the middle 80% of its filled states, over all its element's atoms, and its marks are the means around their 10% and 90% points. Its count includes its share of the bonds, so a formally empty shell has one too.", "What a shell has below the lowest energy that is counted, as in the 2s bands of N, O and F, is left out, so its count can be short.", "Energies are from the valence-band top, and states are counted down to −12 eV. A shell may have gaps between its marks, so its centre is a mean and needn't be a level. Weight in a distant band can pull a mark far out, and the centre too.", "The shares of the highest filled and the lowest empty state are means over any states that are degenerate with them. Those within 0.3 eV can differ, since a flatter band nearby can outweigh that state.", "The rest of the states lies in shells that aren't named, such as most elements' outer s, or in no orbital, as between the atoms. Most metals' empty p shells aren't projected on, so their neighbours' counts and shares take in part of that weight.", "The d shell of Lu is wide enough to take in part of the neighbours' states, so its weight in the filled states can be too high.", "r²SCAN puts Lu's filled 4f levels too high, so their centre is too shallow, and their share of the highest filled states can be too high.", "These states are calculated without spin–orbit coupling, which would split Lu 4f.", "The remaining notes are on the crystal's structure and ground state.", "In a wide-gap oxide of Ti, V, Nb, Ta, Mo or W, the gap in r²SCAN is typically 0 to 15% below the measured edge of absorption, by our tests."], "caution": "The crystal's structure or ground state is in some doubt; see the notes after the results.", "values": {"filled_shells": {"Lu 5d": {"electrons_per_atom": 1.2, "centre_eV": -2.74, "lower_mark_eV": -4.2, "upper_mark_eV": -0.9}, "Lu 4f": {"electrons_per_atom": 14.0, "centre_eV": -1.74, "lower_mark_eV": -2.2, "upper_mark_eV": -1.2}, "Ti 3d": {"electrons_per_atom": 2.0, "centre_eV": -3.3, "lower_mark_eV": -4.4, "upper_mark_eV": -1.4}, "O 2p": {"electrons_per_atom": 4.9, "centre_eV": -2.25, "lower_mark_eV": -4.1, "upper_mark_eV": -0.5}}, "shares_within_0.3_eV_of_the_valence_band_top_percent": {"O 2p": 79, "Lu 4f": 16, "Lu 5d": 3, "Ti 3d": 1, "the rest": 2}, "shares_within_0.3_eV_of_the_conduction_band_bottom_percent": {"Ti 3d": 86, "O 2p": 9, "Lu 5d": 4, "the rest": 1}, "shares_of_the_highest_filled_state_percent": {"O 2p": 82, "Lu 4f": 12, "Lu 5d": 4, "Ti 3d": 1, "the rest": 1}, "shares_of_the_lowest_empty_state_percent": {"Ti 3d": 88, "O 2p": 6, "Lu 5d": 5}}, "structure": {"cell": {"a": 10.167, "b": 3.612, "c": 11.136}, "sites": [["Lu", "4c", 0.1203, 0.25, 0.2249], ["Lu", "4c", 0.1354, 0.25, 0.556], ["Ti", "4c", 0.1692, 0.25, 0.883], ["O", "4c", 0.2246, 0.25, 0.0458], ["O", "4c", 0.2504, 0.25, 0.7295], ["O", "4c", 0.2635, 0.25, 0.3856], ["O", "4c", 0.4947, 0.25, 0.106], ["O", "4c", 0.4991, 0.25, 0.6523]], "relaxed_in": "r²SCAN", "starting_structure": "a calculated one from the Materials Project"}, "ground_state": {"method": "r²SCAN", "program": "our DFT code", "energy_above_hull_meV_per_atom": 0, "magnetic_order": "none"}, "notes_on_the_results": {"notes": ["The remaining notes are on the crystal's structure and ground state.", "Learned potentials relaxed some other structures of this formula and put them higher, and DFT didn't calculate them, so one may still be lower."]}, "run_times": {"this_property": ["Our DFT code, r²SCAN single point with density of states (32 atoms, 63 k-points, 450-point k-mesh for the density of states): 61 s on 16 vCPUs (AMD EPYC)."]}}